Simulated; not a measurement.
{"formula": "La7Co2Sn3", "space_group": "Cmmm", "property": "magnetic ground state among collinear orders", "method": {"name": "r²SCAN", "program": "dft", "known_error": "On metals of V to Ni other than oxides and halides in our tests, it told rightly whether a magnet has a net moment or is an antiferromagnet in 82 of 96, made strong magnets' net moments 14% too large on average, and gave moments to 13 of 22 that have no magnetic order. Its competing phases and elements may have used any of our builds. Put on one zero, their energies agreed within 0.13 meV per atom in nine of ten, but about one magnetic run in fifty ended in another state."}, "notes": ["The values leave out spin–orbit coupling.", "r²SCAN puts the magnetic metals Cr, Fe and Co too low in energy beside many of their compounds, so one that has been made can seem unstable, most of all where that element is among its competing phases."], "values": {"magnetic_order": "none", "kind_of_order_is_decided_in_this_method": true, "net_moment_μB_per_formula_unit": 0.0}, "structure": {"cell": {"a": 5.231, "b": 27.361, "c": 4.962}, "sites": [["La", "2a", 0, 0, 0], ["La", "4i", 0, 0.2097, 0], ["La", "4i", 0, 0.3959, 0], ["La", "4j", 0, 0.0984, 0.5], ["Co", "4i", 0, 0.102, 0], ["Sn", "2c", 0.5, 0, 0.5], ["Sn", "4j", 0, 0.3104, 0.5]], "relaxed_in": "r²SCAN", "starting_structure": "a calculated one from the Alexandria database"}, "ground_state": {"method": "r²SCAN", "program": "dft", "energy_above_hull_meV_per_atom": 84}, "notes_on_the_results": {"notes": ["No lower state came from starting with parallel spins."]}}